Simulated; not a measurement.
{"formula": "SrTi2Sb2O", "space_group": "P4/mmm", "property": "relaxed structure and formation energy", "method": {"name": "r²SCAN", "program": "dft", "known_error": "On compounds other than oxides and halides in our tests, it missed measured formation enthalpies by 0.06 eV per atom and volumes by 1.6% on average. Its competing phases and elements may have used one too. Put on one zero, their energies agreed within 0.13 meV per atom in nine of ten, but about one magnetic run in fifty ended in another state."}, "notes": ["A learned potential took the relaxation's first steps, and DFT finished it. No distortion of lower symmetry was looked for, except any that an order of spins or orbitals brings, so the crystal may be unstable against one.", "The values with spin–orbit coupling rest on a further run, with no atom moved and the spins started along c. All the others leave it out.", "The hull is built from a list of measured and predicted phases of these elements, in the same method. Most of those were relaxed by a learned potential and then loosely by DFT, which in a few left the potential's cell as it was.", "In our tests the cohesive energies of 22 transition metals missed by 0.4 eV per atom on average, and a compound carries its elements' errors in proportion.", "Our list of phases has no other structure of this formula, so none was compared.", "r²SCAN can give a metal moments that are too large, or that the real one lacks, and can choose the wrong order."], "caution": "Some of these results are doubtful; see the notes after them.", "structure": {"cell": {"a": 4.089, "c": 7.959}, "sites": [["Sr", "1a", 0, 0, 0], ["Ti", "2e", 0, 0.5, 0.5], ["Sb", "2h", 0.5, 0.5, 0.2455], ["O", "1b", 0, 0, 0.5]], "relaxed_in": "r²SCAN", "before_relaxation": {"source": "a calculated one, made by putting other elements into a structure from the Materials Project or the Crystallography Open Database and relaxing it with the learned potential PET-OMat", "space_group": "P4/mmm", "cell": {"a": 4.069, "c": 8.023}, "sites": [["Sr", "1a", 0, 0, 0], ["Ti", "2e", 0, 0.5, 0.5], ["Sb", "2h", 0.5, 0.5, 0.2425], ["O", "1b", 0, 0, 0.5]]}}, "values": {"formation_energy_eV_per_atom": -1.526, "energy_above_hull_meV_per_atom": 0, "cohesive_energy_eV_per_atom": 4.71, "band_gap_eV": 0.0, "states_at_fermi_level_per_eV_per_atom": 0.1, "unenhanced_sommerfeld_coefficient_mJ_per_K2_per_mol_of_atoms": 0.24, "density_g_per_cm3": 5.53, "volume_Å3_per_atom": 22.18, "magnetic_order": "antiferromagnetic", "kind_of_order_is_decided_in_this_method": true, "net_moment_μB_per_formula_unit": 0.0, "formation_energy_with_spin_orbit_eV_per_atom": -1.526, "band_gap_with_spin_orbit_eV": 0.0, "states_at_fermi_level_with_spin_orbit_per_eV_per_atom": 0.14, "dimensions_of_bonding": 3, "is_polar": false, "nearest_neighbours_Å": {"Ti–O": 2.04, "Ti–Sb": 2.88, "Sr–Sb": 3.49}, "neighbours": {"Sr": "8 Sb at 3.49 Å and 4 Sr at 4.09 Å", "Ti": "2 O at 2.04 Å (180° apart), 4 Sb at 2.88 Å and 4 Ti at 2.89 Å", "Sb": "4 Ti at 2.88 Å and 4 Sr at 3.49 Å", "O": "4 Ti at 2.04 Å [OTi₄ square]"}, "shortest_distances_of_other_pairs_Å": {"Sb–Sb": 3.91}, "lowest_mixture_of_other_formulas": [{"formula": "TiSb", "space_group": "P6_3/mmc", "share_of_atoms": 0.4, "formation_energy_eV_per_atom": -0.567, "structure_is_from": "the Materials Project"}, {"formula": "Sr4TiSb4", "space_group": "P-43n", "share_of_atoms": 0.3, "formation_energy_eV_per_atom": -1.133, "structure_is_by_analogy": true}, {"formula": "SrTiO3", "space_group": "I4/mcm", "share_of_atoms": 0.167, "formation_energy_eV_per_atom": -3.454, "structure_is_from": "the Materials Project"}, {"formula": "TiO", "space_group": "P-62m", "share_of_atoms": 0.133, "formation_energy_eV_per_atom": -2.804, "structure_is_from": "the Materials Project"}], "energy_above_that_mixture_meV_per_atom": -9}, "notes_on_the_results": {"notes": ["The states at the Fermi level are averaged over about 0.1 eV. Its bands overlap so little that this average may be what gives it most of them, so they and the Sommerfeld coefficient are only rough.", "The formation energy is relative to fcc Sr (ferromagnetic in r²SCAN, unlike the real metal; the moments lower that metal by about 8 meV per Sr atom), ω-Ti (lower in r²SCAN than its usual form), rhombohedral Sb and O₂ molecules.", "The relaxed crystal is itself among the listed phases, one from our own calculations.", "In its magnetic order, a distortion shifts atoms by up to 0.03 Å, which is averaged out in the structure that is given.", "It has no gap, as the valence and conduction bands overlap, by at least 0.17 eV.", "With spin–orbit coupling it has no gap, as the valence and conduction bands overlap by at least 0.18 eV. Without it there is none, as they overlap by at least 0.17 eV. The two overlaps come from different k-points, so a change in them needn't all be the coupling's.", "Its bands, in r²SCAN, touch or overlap only slightly, and that functional can close a real gap."]}, "run_times": {"relaxation_and_ground_state": ["r²SCAN single point, 10 runs: from 10 s (6 atoms, 64 k-points, spin-polarised) to 37 s (6 atoms, 648 k-points, spin-polarised) on 4 vCPUs (AMD EPYC), summing to 3.1 min.", "r²SCAN single point, 7 runs (spin-polarised): from 11 s (12 atoms, 200 k-points, light settings) to 26 s (24 atoms, 5×5×5 k-mesh, light settings) on 16 vCPUs (AMD EPYC), summing to 1.9 min.", "r²SCAN relaxation, 3 runs (spin-polarised): from 14 s (6 atoms, 294 k-points, 5 steps) to 19 s (24 atoms, 75 k-points, 5 steps) on 16 vCPUs (AMD EPYC), summing to 50 s.", "r²SCAN single point with band energies, 2 runs (24 atoms, 200 k-points, spin-polarised): 27 s (bands at 18 k-points) and 47 s (bands at 61 k-points) on 16 vCPUs (AMD EPYC).", "r²SCAN single point with density of states (24 atoms, 32 k-points, 256-point k-mesh for the density of states, spin-polarised): 24 s on 16 vCPUs (AMD EPYC).", "r²SCAN+SOC single point with density of states (24 atoms, 32 k-points, 256-point k-mesh for the density of states): 6.6 min on 16 vCPUs (AMD EPYC).", "r²SCAN+SOC single point with band energies (24 atoms, 32 k-points, bands at 9 k-points): 3.6 min on 16 vCPUs (Intel Xeon).", "Together these used 4.1 vCPU-hours."]}}